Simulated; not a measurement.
{"formula": "YAu2Si2", "space_group": "P4/nmm", "property": "relaxed structure and formation energy", "method": {"name": "r²SCAN", "program": "our DFT code", "known_error": "On alloys and other crystals with few anions or none in our tests, it missed measured formation enthalpies by 0.05 eV per atom and volumes by 1.5% on average. Its competing phases and elements may have used any of our builds. Put on one zero, their energies agreed within 0.13 meV per atom in nine of ten, but about one magnetic run in fifty ended in another state."}, "notes": ["A learned potential took the relaxation's first steps, and DFT finished it. No distortion of lower symmetry was looked for, except any that an order of spins or orbitals brings, so the crystal may be unstable against one.", "The values with spin–orbit coupling rest on a further run, with no atom moved. All the others leave it out. In our tests on six compounds, our DFT code and VASP differed by 0.01 eV per atom on average in the coupling's effect on the formation energy.", "The hull is built from a list of measured and predicted phases of these elements, in the same method. Most of those were relaxed by a learned potential and then loosely by DFT, which in a few left the potential's cell as it was.", "In our tests the cohesive energies of 22 transition metals missed by 0.4 eV per atom on average, and a compound carries its elements' errors in proportion.", "The states at the Fermi level are averaged over about 0.1 eV.", "A label such as Au1 counts that element's sites, in the structure's order.", "The formation energy is relative to hcp Y (ferromagnetic in r²SCAN, unlike the real metal; the moments lower that metal by about 40 meV per Y atom), fcc Au and diamond Si."], "structure": {"origin_choice": 2, "cell": {"a": 4.186, "c": 10.6}, "sites": [["Y", "2c", 0.25, 0.25, 0.24], ["Au", "2a", 0.75, 0.25, 0], ["Au", "2c", 0.25, 0.25, 0.636], ["Si", "2b", 0.75, 0.25, 0.5], ["Si", "2c", 0.25, 0.25, 0.8632]], "relaxed_in": "r²SCAN", "before_relaxation": {"source": "a calculated one from the Alexandria database", "space_group": "P4/nmm", "origin_choice": 2, "cell": {"a": 4.291, "c": 10.314}, "sites": [["Y", "2c", 0.25, 0.25, 0.247], ["Au", "2a", 0.75, 0.25, 0], ["Au", "2c", 0.25, 0.25, 0.6314], ["Si", "2b", 0.75, 0.25, 0.5], ["Si", "2c", 0.25, 0.25, 0.8657]]}}, "values": {"formation_energy_eV_per_atom": -0.545, "energy_above_hull_meV_per_atom": 59, "cohesive_energy_eV_per_atom": 4.61, "band_gap_eV": 0.0, "states_at_fermi_level_per_eV_per_atom": 0.28, "unenhanced_sommerfeld_coefficient_mJ_per_K2_per_mol_of_atoms": 0.66, "density_g_per_cm3": 9.64, "volume_Å3_per_atom": 18.58, "magnetic_order": "none", "formation_energy_with_spin_orbit_eV_per_atom": -0.58, "band_gap_with_spin_orbit_eV": 0.0, "states_at_fermi_level_with_spin_orbit_per_eV_per_atom": 0.3, "dimensions_of_bonding": 3, "is_polar": false, "nearest_neighbours_Å": {"Au–Si": 2.41, "Y–Si": 3.16}, "neighbours": {"Y": "8 Si (4 at 3.16 and 4 at 3.46 Å) and 8 Au (4 at 3.24 and 4 at 3.29 Å) [1 more Si at 3.99 Å]", "Au1": "4 Si at 2.55 Å, 4 Au at 2.96 Å and 4 Y at 3.29 Å", "Au2": "5 Si (1 at 2.41 and 4 at 2.54 Å) and 4 Y at 3.24 Å", "Si1": "4 Au at 2.54 Å, 4 Si at 2.96 Å and 4 Y at 3.46 Å [distorted cuboctahedron]", "Si2": "5 Au (1 at 2.41 and 4 at 2.55 Å) and 4 Y at 3.16 Å"}, "lowest_mixture_of_other_formulas": [{"formula": "Y2Au6Si3", "space_group": "P-62m", "share_of_atoms": 0.44, "formation_energy_eV_per_atom": -0.58, "structure_is_from": "Alexandria"}, {"formula": "Y3Au4Si4", "space_group": "Immm", "share_of_atoms": 0.44, "formation_energy_eV_per_atom": -0.793, "structure_is_from": "OQMD"}, {"formula": "Si", "share_of_atoms": 0.12}], "energy_above_that_mixture_meV_per_atom": 59}, "notes_on_the_results": {"notes": ["Another structure of this formula, one from the Materials Project in space group I4/mmm, lies 52 meV per atom below the crystal. That structure has a formation energy of −0.597 eV per atom and 18.4 Å³ per atom, and is listed with 5 atoms in its primitive cell. On its own mesh of k-points, that structure's gap is zero in r²SCAN. The Materials Project or the COD lists a sample in that space group.", "No lower state came from starting with parallel or opposed spins."]}, "run_times": {"relaxation_and_ground_state": ["The learned potential PET-MAD, first guess at the structure, which DFT may not use (10 atoms): 13 s on 4 vCPUs (AMD EPYC).", "Our DFT code, r²SCAN single point, 8 runs (10 atoms): from 8 s (216 k-points, light settings) to 21 s (486 k-points) on 4 vCPUs (Intel Xeon), summing to 1.9 min.", "Our DFT code, r²SCAN single point, 4 runs (20 atoms, spin-polarised, light settings): from 12 s (98 k-points) to 34 s (108 k-points) on 16 vCPUs (Intel Xeon), summing to 83 s.", "Our DFT code, r²SCAN relaxation (10 atoms, 196 k-points, 6 steps): 26 s on 4 vCPUs (Intel Xeon).", "Our DFT code, r²SCAN relaxation (10 atoms, 486 k-points, 9 steps): 23 s on 16 vCPUs (Intel Xeon).", "Our DFT code, r²SCAN single point with band energies (10 atoms, 256 k-points, bands at 126 k-points): 14 s on 16 vCPUs (Intel Xeon).", "Our DFT code, r²SCAN single point with density of states (10 atoms, 147 k-points, 1,176-point k-mesh for the density of states): 19 s on 4 vCPUs (Intel Xeon).", "Our DFT code, r²SCAN+SOC single point with density of states (10 atoms, 147 k-points, 1,176-point k-mesh for the density of states): 33 s on 16 vCPUs (Intel Xeon).", "Together these used 52 vCPU-minutes."]}}